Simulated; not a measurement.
{"material": "amorphous Si₇₁Y₂₉ oxynitride with 39% N", "family": "silicate glasses and oxynitrides", "design": {"base": "Si", "second": "Y", "second_percent": 29, "third": null, "third_percent": 0, "fourth": null, "fourth_percent": 0, "nitrogen": 39}, "nominal_atomic_percent": {"N": 23.72, "O": 37.1, "Si": 27.82, "Y": 11.36}, "method": "One cell of this glass, which learned potentials quenched from the melt and DFT then relaxed. One cell's values scatter about the glass's. Springs kept the hot anions from pairing. So fast a quench leaves more disorder than a real glass has, and the composition may really crystallise or unmix. VASP then calculated the cells in r²SCAN+rVV10 at one k-point, without spin. A learned potential proposes how the ions follow a strain or a field, and directions in which it slides are pinned. That can leave one cell's modulus a fifth too high. The moduli are Voigt's averages, an upper bound. Neighbours are counted within 1.32 times the cation's usual distance to its three nearest anions, and their means are over the cations. The mean bond length averages each kind of bond's median. The formation energy is from the elements' crystals and molecules, with no correction. The electrons' responses are plain r²SCAN's. The spectrum is of independent electrons on a finer mesh, with the empty bands raised by HSE06's shift. Tauc's line is fitted where α is 30,000 to 200,000 per cm, and no gap is given where it ends well below the cells' lowest transitions. The index is at 633 nm, from ε∞ in a finite field, with that spectrum's dispersion.", "check_against_measurements": {"summary": "Against measurements on dense films and bulk glasses of oxides and oxynitrides, this method's mean error, and its root-mean-square error in a change, were: density 1% low and 5% (45 cases); Young's modulus 18% low and 21% (29 cases); index 1% high and 3% (34 cases); dielectric constant κ 3% low and 37% (76 cases); Tauc gap 13% low and 23% (31 cases, and 1 with no value). Over amorphous materials of all sorts, they were 1% high and 2% for 50 bond lengths, and 1% high and 13% for 53 coordination numbers. No formation energy or thermal conductivity was compared.", "properties": {"density": {"bar": "met", "least_change_taken_as_resolved": "12%"}, "Young's modulus": {"bar": "missed, with an error in a change of 21% (23% among films), against a bar of 11% and 64% for predicting no change", "least_change_taken_as_resolved": "26%"}, "refractive index": {"bar": "missed, with an error in a change of 4.1% among films, against a bar of 3.5% and 19% for predicting no change", "least_change_taken_as_resolved": "7%"}, "dielectric constant κ": {"bar": "missed, with an error in a change of 37% (45% among films), against a bar of 15% and 90% for predicting no change", "least_change_taken_as_resolved": "45%"}, "Tauc gap": {"bar": "missed, with an error in a change of 23%, against a bar of 9% and 39% for predicting no change", "least_change_taken_as_resolved": "26%"}, "mean bond length": {"bar": "missed, with an error in a change of 2.7% among films, against a bar of 2% and 22% for predicting no change", "least_change_taken_as_resolved": "4%"}, "mean coordination number": {"bar": "missed, with an error in a change of 13% (15% among films), against a bar of 10% and 69% for predicting no change", "least_change_taken_as_resolved": "17%"}}}, "atoms_in_the_cell": {"N": 23, "O": 36, "Si": 27, "Y": 11}, "density_g_per_cm3": 3.597, "youngs_modulus_gpa": 125.792, "mean_coordination": 4.684, "mean_bond_length_angstrom": 1.947, "formation_energy_ev_per_atom": -2.454, "bulk_modulus_gpa": 91.461, "shear_modulus_gpa": 49.494, "failures": [], "structure_from_the_learned_potential": {"cubic_cell_side_angstrom": 10.69, "positions_angstrom": {"N": [[2.689, 1.747, 4.821], [0.357, 5.409, 1.297], [4.176, 3.061, 6.857], [8.058, 0.586, 10.208], [0.603, 0.975, 6.675], [1.319, 7.616, 0.029], [10.378, 7.886, 2.519], [9.505, 4.391, 6.637], [3.284, 5.598, 1.131], [5.878, 3.218, 8.933], [5.914, 0.373, 1.656], [10.666, 2.974, 4.803], [6.043, 9.358, 5.781], [2.545, 8.27, 2.082], [4.259, 7.623, 10.403], [0.479, 8.225, 6.713], [4.501, 9.028, 8.145], [0.142, 5.513, 9.014], [5.277, 1.82, 4.519], [6.171, 5.517, 10.468], [8.739, 6.834, 7.255], [2.885, 9.652, 4.613], [6.94, 7.017, 4.535]], "O": [[2.991, 5.037, 8.712], [2.866, 7.346, 6.854], [0.784, 0.6, 3.845], [5.236, 3.858, 1.761], [1.166, 5.388, 6.087], [1.748, 3.754, 10.412], [6.616, 0.13, 7.977], [3.714, 1.965, 0.454], [7.349, 9.422, 3.604], [9.83, 1.972, 8.744], [1.688, 0.962, 9.266], [4.503, 7.884, 3.802], [1.911, 7.125, 4.464], [5.814, 5.285, 7.114], [8.178, 9.413, 1.314], [7.987, 1.197, 4.979], [1.37, 3.191, 7.996], [4.202, 0.416, 6.725], [7.996, 3.219, 0.054], [9.301, 7.082, 10.402], [3.269, 0.494, 2.382], [8.173, 4.703, 8.792], [0.582, 10.128, 1.405], [10.154, 5.45, 4.052], [6.9, 3.074, 6.337], [8.885, 9.433, 8.176], [2.0, 3.344, 2.241], [10.2, 2.235, 0.615], [4.134, 10.313, 10.506], [7.478, 3.59, 3.944], [8.831, 8.902, 5.557], [8.594, 5.724, 2.099], [8.433, 1.155, 2.18], [4.806, 5.27, 4.302], [5.737, 6.468, 2.119], [6.587, 9.034, 9.851]], "Si": [[5.092, 5.306, 1.083], [0.063, 6.457, 10.491], [7.645, 10.089, 9.029], [5.664, 3.665, 7.326], [9.475, 8.311, 6.993], [5.441, 10.014, 7.136], [0.976, 1.719, 5.166], [0.734, 1.686, 8.198], [6.87, 2.332, 4.773], [2.944, 7.282, 0.692], [1.486, 6.997, 6.059], [5.519, 6.593, 3.761], [4.858, 9.039, 9.791], [7.533, 0.211, 1.176], [9.374, 5.474, 7.997], [0.914, 8.532, 1.506], [6.97, 4.208, 9.778], [2.435, 0.328, 3.815], [1.872, 4.578, 1.202], [10.088, 6.228, 2.571], [10.632, 4.56, 5.377], [2.892, 8.175, 3.738], [1.483, 4.528, 8.924], [7.297, 8.594, 5.009], [4.437, 0.656, 1.035], [4.123, 1.802, 5.803], [9.019, 1.977, 10.232]], "Y": [[3.969, 3.542, 3.393], [3.69, 2.758, 9.116], [2.353, 9.55, 7.063], [5.361, 10.22, 3.782], [9.096, 2.168, 6.538], [7.537, 7.312, 0.827], [1.476, 1.39, 0.84], [9.434, 9.949, 3.133], [7.564, 5.369, 5.751], [8.893, 3.436, 2.264], [4.415, 6.616, 8.233]]}}, "structure_relaxed_by_dft": {"cubic_cell_side_angstrom": 10.675, "positions_angstrom": {"N": [[2.681, 1.732, 4.812], [0.338, 5.401, 1.304], [4.172, 3.04, 6.854], [8.036, 0.619, 10.189], [0.592, 0.988, 6.659], [1.299, 7.605, 0.043], [10.349, 7.894, 2.532], [9.498, 4.359, 6.634], [3.266, 5.604, 1.123], [5.862, 3.212, 8.942], [5.901, 0.36, 1.668], [10.647, 2.977, 4.742], [6.043, 9.336, 5.765], [2.525, 8.272, 2.09], [4.251, 7.635, 10.409], [0.483, 8.199, 6.731], [4.519, 9.02, 8.132], [0.141, 5.506, 8.997], [5.274, 1.791, 4.502], [6.162, 5.558, 10.419], [8.709, 6.818, 7.245], [2.872, 9.626, 4.623], [6.923, 6.986, 4.53]], "O": [[3.008, 5.038, 8.696], [2.878, 7.331, 6.862], [0.768, 0.59, 3.838], [5.255, 3.873, 1.698], [1.169, 5.367, 6.092], [1.745, 3.762, 10.394], [6.626, 0.153, 7.943], [3.704, 1.981, 0.485], [7.324, 9.369, 3.571], [9.824, 1.973, 8.746], [1.705, 0.968, 9.248], [4.482, 7.85, 3.812], [1.896, 7.105, 4.47], [5.823, 5.252, 7.094], [8.193, 9.432, 1.299], [7.998, 1.168, 4.953], [1.385, 3.188, 7.979], [4.196, 0.399, 6.696], [7.982, 3.241, 0.082], [9.267, 7.066, 10.39], [3.262, 0.474, 2.38], [8.164, 4.665, 8.774], [0.565, 10.126, 1.398], [10.118, 5.456, 4.064], [6.89, 3.029, 6.328], [8.881, 9.432, 8.162], [1.999, 3.338, 2.237], [10.195, 2.261, 0.622], [4.126, 10.33, 10.469], [7.474, 3.573, 3.944], [8.83, 8.879, 5.534], [8.566, 5.727, 2.113], [8.408, 1.188, 2.177], [4.816, 5.216, 4.265], [5.716, 6.48, 2.103], [6.58, 9.052, 9.842]], "Si": [[5.076, 5.334, 1.043], [0.046, 6.443, 10.476], [7.642, 10.094, 9.014], [5.66, 3.636, 7.325], [9.461, 8.29, 6.986], [5.448, 10.004, 7.119], [0.969, 1.729, 5.15], [0.738, 1.69, 8.182], [6.866, 2.3, 4.755], [2.93, 7.29, 0.698], [1.491, 6.976, 6.072], [5.507, 6.567, 3.748], [4.854, 9.041, 9.779], [7.519, 0.234, 1.169], [9.352, 5.456, 7.984], [0.893, 8.529, 1.507], [6.954, 4.215, 9.771], [2.422, 0.313, 3.817], [1.857, 4.579, 1.202], [10.063, 6.237, 2.582], [10.616, 4.545, 5.373], [2.872, 8.158, 3.744], [1.492, 4.535, 8.897], [7.294, 8.56, 4.996], [4.425, 0.657, 1.039], [4.117, 1.795, 5.79], [9.004, 2.008, 10.231]], "Y": [[4.0, 3.491, 3.322], [3.677, 2.744, 9.115], [2.357, 9.525, 7.076], [5.338, 10.177, 3.775], [9.068, 2.132, 6.546], [7.532, 7.336, 0.856], [1.469, 1.388, 0.845], [9.409, 9.96, 3.149], [7.552, 5.322, 5.71], [8.925, 3.444, 2.295], [4.463, 6.592, 8.229]]}}, "run_times": ["melt and quench on the learned potential PET-MAD-S 1.6, 6 runs (97 atoms): 9,827 to 10,267 s each on 4 vCPUs (AMD EPYC).", "r²SCAN+rVV10 relaxation in VASP, 6 runs (97 atoms): 265 to 501 s each on 16 vCPUs (AMD EPYC, Intel Xeon).", "r²SCAN response to a field in VASP, 4 runs (97 atoms): 744 to 1,612 s each on 16 vCPUs (AMD EPYC, Intel Xeon).", "r²SCAN+rVV10 force constants in VASP, 4 runs (97 atoms): 386 to 659 s each on 16 vCPUs (AMD EPYC, Intel Xeon).", "r²SCAN+rVV10 elastic constants in VASP, 6 runs (97 atoms): 555 to 959 s each on 16 vCPUs (AMD EPYC, Intel Xeon).", "HSE06 levels in VASP, 4 runs (97 atoms): 99 to 200 s each on 16 vCPUs (AMD EPYC, Intel Xeon).", "r²SCAN optical spectrum in VASP, 4 runs (97 atoms): 373 to 666 s each on 16 vCPUs (AMD EPYC, Intel Xeon)."]}